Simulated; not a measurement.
{"property": "core-level binding energies and their shifts (XPS)", "surface": "bare Cu(100)", "species": "pyridine (pyridine), adsorbed whole. Its N is bonded to 1 Cu of the surface; 5 of its C are each bonded to 1 Cu of the surface.", "structure_from": "r²SCAN+rVV10 in our DFT code relaxed it, after a search with a learned potential. It's the lowest structure found in which the adsorbate stays whole, and its reactions, which may lead lower, weren't searched for. In that functional it lies at -1.21 eV from the clean slab and the free adsorbate.", "series": ["Core levels after adsorption of pyridine on bare Cu, changing the face"], "slab": "The slab was cut from the bulk crystal, with 4 atomic layers. The lowest 2 are held at the bulk's places. Here its cell has 64 Cu, 5 C, N and 5 H in all, on 1.01 nm², which makes 0.99 of the added species per nm².", "definition": "A binding energy is the energy that takes one electron out of that atom's core shell, with the other electrons relaxed and the nuclei held, as in the main line of an X-ray photoelectron spectrum (XPS). It counts from the Fermi level. For a shift from a gas, the clean face's work function is added. A shift is this line less the other, so that a positive one is a higher binding energy. Its initial-state part is the change in the depth of the shell's Kohn–Sham level without a hole, and its final-state part is the rest, which is negative where the hole is better screened. Satellites, multiplets and vibrations are left out.", "method": "Plane-wave PAW DFT in VASP 6.6.1, in r²SCAN, RPBE and PBEsol, all on that one structure, with a cutoff of 450 eV, real-space projectors, Gaussian smearing of 0.15 eV, a shifted 4×4 mesh, and the Coulomb kernel cut off across the vacuum. The PAW files are Cu, C, N_GW and H. Each energy is the difference of two self-consistent total energies, with and without the hole (ΔSCF). The hole is spherical and has no spin, and the rest of the core is frozen. The runs have no spin. The electron goes to the Fermi level. Our own classical correction, for a charge and its mirror image with the calculated dipole, takes out the repulsion of the hole's periodic images. Charges are Bader's, from critic2, and count the hole's own. They're only a rough guide to a shift, since a hole makes its atom's basin swell, and the border between two atoms of one element moves easily. So a species' gain of Bader electrons overstates what the hole draws from the slab, most of all where its atom is bonded to the surface. A bond here is a distance within about 0.4 Å of the sum of two covalent radii.", "scale": "The calculation gives only differences, so each functional is made to match one measured line of each element, which no shift depends on: N 1s at 405.52 eV in NH3 gas (as given by Jana and Herbert, 2023); C 1s at 290.84 eV in CH4 gas (as given by Wang and Chong, 2025); Cu 2p3/2 at 932.7 eV from the Fermi level in copper (as given by the X-Ray Data Booklet).", "known_errors": "Our lab check was on faces of metals, clean and with atoms or small molecules. r²SCAN missed 19 measured shifts of the substrate's own top atoms by 0.07 eV on average, or 20% of their mean size (RPBE by 0.06 eV and PBEsol by 0.06 eV), and by 0.1 at most, and had the right sign in 15 of the 15 of 0.2 eV or more. It missed 34 binding energies by 0.20 eV on average, or 0.05% (RPBE by 0.26 eV and PBEsol by 0.27 eV), and by 0.7 at most. In a change of those from one species or surface to another it missed by 0.29 eV, or 23% of the changes' mean size. That met our own marks. It had no case like this one, with such a species on this sort of substrate, so these values' errors may be larger. On the molecules by which we chose the PAW files, r²SCAN's shifts differed on average from those of all-electron PySCF, whose whole core relaxes, by 0.04 eV for N (1%; 8 molecules; 0.02 eV in the final-state part alone), 0.05 eV for C (1%; 10 molecules; 0.03 eV in the final-state part alone) and 0.09 eV for Cu (16%; 3 molecules; 0.10 eV in the final-state part alone). In tests on Al, Cu or Ru, a line moved by 0.02 eV on average and 0.07 at most with the holes twice as far apart, at the same coverage (6 holes, in PBEsol); by 0.01 eV on average and 0.02 at most with a finer k-mesh (6 holes, in PBEsol); by 0.04 eV on average and 0.14 at most with a cutoff of 600 eV and exact projectors (6 holes, in r²SCAN). At the top of a tall species the holes' distance moved one by 0.11 eV. No thicker slab of a metal was tested. No shift of a surface species from a free molecule was checked against measurements, and such a one also has the error of the face's vacuum level. The lines are for this coverage, and include the field of the species in the other cells. In three PBEsol tests outside metals, a quarter of the coverage moved a line by 0.14 to 0.37 eV, or 14 to 27% of the species' change to the vacuum level. A line also depends on its structure: bonds 0.02 Å shorter moved one molecule's Hf 4f by 0.22 eV.", "substrate": {"about": "Its own lines are of a hole in a supercell of 64 atoms of the bulk crystal, at the slab's calculated lattice. The scales' crystals have lattices of their own, so even a pure metal's line can differ a little from the one that sets its scale.", "binding_energy_eV": {"Cu 2p3/2": {"r²SCAN": 932.8, "RPBE": 932.81, "PBEsol": 932.81}}, "clean_face's_work_function_eV": {"r²SCAN": 4.59, "RPBE": 4.37, "PBEsol": 4.68}, "work_function_with_the_species_in_r²SCAN_eV": 3.81}, "lines": [{"line": "N 1s", "atom": "N1", "which_is": "N in pyridine, bonded to 2 C, and to Cu of the surface", "atoms_like_it_with_itself": 1, "bond_lengths_ang": {"C": [1.37, 1.37], "surface Cu": [2.02]}, "height_over_the_clean_face's_outermost_heavy_atom_ang": 2.0, "binding_energy_eV": {"r²SCAN": 398.03, "RPBE": 398.01, "PBEsol": 398.15}, "shifts": [{"from": "free pyridine's N bonded to 2 C", "eV": {"r²SCAN": -1.97, "RPBE": -2.1, "PBEsol": -1.85}, "initial-state_part_in_r²SCAN_eV": 1.68, "final-state_part_in_r²SCAN_eV": -3.65}], "in_r²SCAN": {"bader_charge_without_and_with_the_hole_e": [-1.25, -1.23], "species'_gain_of_bader_electrons_with_the_hole": 0.94, "correction_for_the_hole's_images_already_included_eV": 0.0}}, {"line": "C 1s", "atom": "C2", "which_is": "C in pyridine, bonded to H, N and C, and to Cu of the surface", "atoms_like_it_with_itself": 2, "bond_lengths_ang": {"H": [1.09], "N": [1.37], "C": [1.41], "surface Cu": [2.22]}, "height_over_the_clean_face's_outermost_heavy_atom_ang": 2.1, "binding_energy_eV": {"r²SCAN": 284.9, "RPBE": 284.86, "PBEsol": 284.95}, "shifts": [{"from": "free pyridine's C bonded to H, N and C", "eV": {"r²SCAN": -1.85, "RPBE": -1.98, "PBEsol": -1.76}, "initial-state_part_in_r²SCAN_eV": 1.52, "final-state_part_in_r²SCAN_eV": -3.37}], "in_r²SCAN": {"bader_charge_without_and_with_the_hole_e": [0.38, -0.84], "species'_gain_of_bader_electrons_with_the_hole": 0.94, "correction_for_the_hole's_images_already_included_eV": 0.0}}, {"line": "C 1s", "atom": "C3", "which_is": "C in pyridine, bonded to H and 2 C, and to Cu of the surface", "atoms_like_it_with_itself": 3, "bond_lengths_ang": {"H": [1.08], "C": [1.42, 1.43], "surface Cu": [2.16]}, "height_over_the_clean_face's_outermost_heavy_atom_ang": 2.2, "binding_energy_eV": {"r²SCAN": 284.3, "RPBE": 284.29, "PBEsol": 284.39}, "shifts": [{"from": "free pyridine's C bonded to H and 2 C (the one at 291.01 eV in r²SCAN, 1.39 and 1.39 Å from its heavy neighbours)", "eV": {"RPBE": -2.24, "PBEsol": -2.02}, "initial-state_part_in_r²SCAN_eV": 1.33, "final-state_part_in_r²SCAN_eV": -3.46}], "in_r²SCAN": {"bader_charge_without_and_with_the_hole_e": [-0.04, -1.27], "species'_gain_of_bader_electrons_with_the_hole": 0.98, "range_of_the_like_atoms'_initial-state_shifts_from_this_one_eV": [-0.03, 0.05], "correction_for_the_hole's_images_already_included_eV": 0.0}}, {"line": "Cu 2p3/2", "atom": "Cu4", "which_is": "surface Cu bonded to 8 Cu, and to 2 C of the species", "atoms_like_it_with_itself": 2, "bond_lengths_ang": {"Cu": "2.49 to 2.67", "species C": [2.23, 2.29]}, "height_over_the_clean_face's_outermost_heavy_atom_ang": 0.1, "binding_energy_eV": {"r²SCAN": 932.85, "RPBE": 932.83, "PBEsol": 932.84}, "shifts": [{"from": "the substrate's own line", "eV": {"r²SCAN": 0.05, "RPBE": 0.02, "PBEsol": 0.02}, "initial-state_part_in_r²SCAN_eV": -0.06, "final-state_part_in_r²SCAN_eV": 0.11}], "in_r²SCAN": {"bader_charge_without_and_with_the_hole_e": [0.12, 0.59], "correction_for_the_hole's_images_already_included_eV": 0.0}}, {"line": "Cu 2p3/2", "atom": "Cu5", "which_is": "surface Cu bonded to 8 Cu, and to N of the species", "atoms_like_it_with_itself": 1, "bond_lengths_ang": {"Cu": "2.48 to 2.67", "species N": [2.02]}, "height_over_the_clean_face's_outermost_heavy_atom_ang": 0.1, "binding_energy_eV": {"r²SCAN": 932.57, "RPBE": 932.57, "PBEsol": 932.58}, "shifts": [{"from": "the substrate's own line", "eV": {"r²SCAN": -0.23, "RPBE": -0.24, "PBEsol": -0.23}, "initial-state_part_in_r²SCAN_eV": -0.23, "final-state_part_in_r²SCAN_eV": 0.0}], "in_r²SCAN": {"bader_charge_without_and_with_the_hole_e": [0.2, 0.68], "correction_for_the_hole's_images_already_included_eV": 0.0}}, {"line": "Cu 2p3/2", "atom": "Cu6", "which_is": "surface Cu bonded to 8 Cu, and to C of the species", "atoms_like_it_with_itself": 1, "bond_lengths_ang": {"Cu": "2.50 to 2.62", "species C": [2.22]}, "height_over_the_clean_face's_outermost_heavy_atom_ang": 0.1, "binding_energy_eV": {"r²SCAN": 932.79, "RPBE": 932.77, "PBEsol": 932.77}, "shifts": [{"from": "the substrate's own line", "eV": {"r²SCAN": -0.02, "RPBE": -0.04, "PBEsol": -0.04}, "initial-state_part_in_r²SCAN_eV": -0.15, "final-state_part_in_r²SCAN_eV": 0.13}], "in_r²SCAN": {"bader_charge_without_and_with_the_hole_e": [0.09, 0.56], "correction_for_the_hole's_images_already_included_eV": 0.0}}], "agreement_of_the_functionals": {"shifts_whose_sign_they_agree_on": 4, "shifts_whose_sign_they_disagree_on": 0, "other_shifts_within_0.1_eV_of_zero_in_one_or_more": 2, "their_mean_span": "0.13 eV, or 12% of the shifts' mean size"}, "clean_face's_top_atoms'_binding_energies_in_r²SCAN_eV": ["Cu bonded to 8 Cu, 0.0 Å deep: 932.43", "Cu bonded to 12 Cu, 1.7 Å deep: 932.76"], "structure": {"about": "In Å, with z along the outward normal. The atoms with lines are numbered, and the rest of the species and the slab's nearest atoms follow.", "cell_ang": [[10.07, 0.0, 0.0], [0.0, 10.07, 0.0], [0.0, 0.0, 18.0]], "atoms": ["N1 0.00 0.00 0.00", "C2 0.18 1.35 0.08", "C3 -2.22 1.79 0.19", "Cu4 -2.16 -0.41 -1.95", "Cu5 0.50 -0.45 -1.91", "Cu6 0.41 2.16 -1.98", "C -2.40 0.37 0.19", "C -1.28 -0.47 0.10", "C -0.89 2.27 0.18", "H -3.03 2.43 0.49", "H -3.37 -0.05 0.43", "H -1.38 -1.54 0.24", "H 1.20 1.68 0.25", "H -0.68 3.31 0.39", "Cu -2.17 2.22 -1.93", "Cu 2.97 -0.38 -2.07", "Cu 1.65 -1.63 -3.78", "Cu -4.65 -0.39 -2.08", "Cu 1.65 3.38 -3.78", "Cu -3.36 -1.62 -3.79", "Cu 0.41 -2.95 -2.08", "Cu -0.87 3.37 -3.78", "Cu 0.41 4.66 -2.08", "Cu -2.12 -2.92 -2.08", "Cu -0.86 0.87 -3.73", "Cu 1.63 0.86 -3.77", "Cu 2.93 2.14 -2.08", "Cu -3.35 0.89 -3.77", "Cu -0.84 -1.61 -3.76", "Cu 5.40 2.15 -2.08", "Cu -2.12 -5.37 -2.08", "Cu 2.92 -2.90 -2.06", "Cu -4.63 -2.89 -2.06", "Cu 2.91 4.65 -2.06"]}, "run_times": ["the ground state of a slab in VASP, in PBEsol and then RPBE and then r²SCAN (75 atoms): 3,040 s on 16 vCPUs (AMD EPYC).", "a core hole of a slab in VASP, in PBEsol and then RPBE and then r²SCAN, 6 runs (75 atoms): 1,157 to 2,196 s each on 16 vCPUs (AMD EPYC)."]}